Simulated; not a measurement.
{"material": "amorphous W₆₁Si₃₉", "nominal_atomic_percent": {"Si": 39.0, "W": 61.0}, "how_its_cells_were_made": "The learned potential PET-MAD-S 1.6 cooled 6 melts of about 100 atoms (starting temperature 2800 to 3200 K) at 30 to 35 K/ps, with its pressure corrected to DFT's, to 45% of their starting temperature, and then to 300 K in a few ps. VASP, in r²SCAN at one k-point, without spin, then relaxed each glass's atoms and volume at 0 K. So fast a quench leaves more disorder than a real glass has, and the composition may really crystallise or unmix.", "cell": "Number 2 of 6. One cell's values scatter about the glass's.", "atoms_in_the_cell": {"Si": 39, "W": 61}, "structure": {"method": "A learned potential's quench, relaxed in r²SCAN by VASP.", "cubic_cell_side_angstrom": 11.44, "positions_angstrom": {"Si": [[8.36, 6.05, 1.65], [6.82, 8.58, 10.93], [0.74, 5.12, 10.4], [4.7, 9.61, 9.45], [5.83, 5.02, 10.62], [4.89, 10.21, 4.04], [7.76, 0.69, 9.43], [3.12, 6.15, 9.88], [5.01, 1.36, 2.47], [3.21, 10.88, 7.96], [11.06, 8.12, 1.46], [0.38, 0.11, 4.65], [1.41, 7.59, 4.81], [6.77, 2.59, 7.6], [5.91, 8.33, 7.03], [7.98, 11.03, 2.64], [4.78, 5.54, 3.01], [10.27, 3.16, 5.59], [2.36, 3.41, 5.1], [11.43, 8.53, 8.6], [6.81, 7.54, 3.27], [2.35, 3.74, 7.77], [0.01, 4.68, 7.16], [3.44, 5.74, 0.86], [7.59, 10.32, 4.96], [9.1, 9.56, 6.64], [4.26, 6.44, 7.32], [9.79, 4.11, 10.27], [10.47, 1.2, 7.58], [5.21, 4.26, 6.42], [7.27, 1.45, 0.53], [3.05, 11.08, 5.59], [6.22, 1.26, 5.03], [0.33, 4.93, 2.38], [8.29, 7.82, 5.15], [0.97, 1.18, 10.94], [10.93, 9.16, 4.66], [5.0, 2.21, 10.72], [1.71, 9.22, 1.34]], "W": [[5.25, 3.75, 1.32], [9.59, 8.34, 10.39], [9.69, 10.54, 8.82], [1.1, 9.74, 6.65], [7.11, 5.12, 7.88], [7.28, 3.13, 9.98], [2.73, 3.77, 10.81], [9.29, 1.13, 4.34], [4.85, 3.31, 4.24], [10.41, 6.11, 8.84], [0.75, 11.27, 8.82], [7.11, 9.8, 8.74], [8.13, 0.55, 6.76], [8.05, 6.19, 10.49], [7.64, 3.33, 5.46], [6.15, 6.34, 5.4], [4.07, 1.89, 6.51], [9.59, 3.96, 3.23], [2.77, 1.27, 3.79], [8.6, 8.51, 1.46], [9.25, 3.36, 7.9], [9.87, 1.5, 10.4], [1.72, 6.61, 7.16], [10.74, 7.42, 6.36], [0.38, 2.52, 3.61], [5.98, 6.66, 1.03], [2.6, 8.48, 8.78], [5.46, 11.11, 11.21], [10.48, 5.91, 0.55], [9.75, 1.3, 1.61], [5.44, 7.16, 9.38], [3.67, 8.6, 5.77], [4.66, 3.85, 8.75], [0.39, 2.92, 9.09], [4.21, 7.94, 3.23], [10.05, 6.84, 3.5], [5.45, 0.83, 8.61], [5.48, 10.77, 6.4], [3.78, 8.14, 0.16], [3.29, 5.82, 4.94], [1.52, 1.42, 6.64], [2.93, 1.6, 9.25], [11.08, 10.37, 11.4], [1.69, 6.93, 2.4], [7.18, 4.94, 3.32], [0.5, 5.15, 4.8], [1.13, 0.33, 1.9], [7.28, 2.22, 2.91], [10.47, 10.3, 2.59], [1.99, 9.76, 3.76], [2.49, 10.55, 10.84], [3.14, 1.66, 0.83], [8.46, 3.65, 0.85], [0.98, 7.68, 10.75], [8.18, 7.43, 7.75], [9.07, 5.47, 5.82], [3.76, 10.64, 1.81], [8.3, 10.65, 0.0], [2.63, 4.0, 2.49], [6.14, 9.46, 1.79], [0.13, 3.17, 0.74]]}}, "density": {"method": "The volume that VASP's r²SCAN gave after the learned potential's quench.", "known_error": "Against 31 measured amorphous metals it was 3% high on average, and its root-mean-square error in a change was 9%.", "g_per_cm3": 13.7}, "resistivity": {"method": "Calculated by the Kubo–Greenwood formula, in r²SCAN without spin, by our plane-wave PAW DFT code, at 500 eV on a shifted 3×3×3 mesh. The formula's delta function is broadened to a half-width of 0.1 eV at 1/e of its height. The conductivity is averaged over the axes. The structure is VASP's relaxed one, with no thermal motion, so the temperature enters only by the Fermi function. Spin–orbit coupling, localisation beyond the cell, and a real sample's impurities, voids and surfaces are left out.", "known_error": "It narrowly missed our bar on 93 measured amorphous metals with under 40% of Mn, Fe and Co. It was about 10% low on average, and the root-mean-square error of the logarithm was 26% (32% among films), against 53% for one constant. By a split made afterwards, the 71 that are based on transition metals give 21% against 28%, with 83% of clearly different pairs in the right order, where our bar is 85%. All ten that measure over 300 µΩ cm came out at 0.4 to 0.7 of that. Only one of the 93 held nitrogen, and none was a boride or phosphide of an early transition metal.", "at_300_k_microohm_cm": 180.0, "at_other_broadenings_microohm_cm": {"0.05 eV": 189.0, "0.2 eV": 172.0, "0.4 eV": 170.0}, "notes_on_the_results": {"cautions": ["Among the checked alloys that were calculated at 100 to 200 µΩ cm, one constant did as well as this method (22%), so a small difference from another such alloy may not be real."]}}, "density_of_states": {"method": "Our sums over the same levels, in r²SCAN without spin, by our plane-wave PAW DFT code, each broadened by exp(−x²/s²) with s = 0.15 eV, and counting both spins.", "known_error": "It wasn't checked against measurements. A measured Sommerfeld coefficient is larger than the bare one, by the electrons' coupling to vibrations and spins.", "at_the_fermi_level_per_ev_and_atom": 0.51}, "run_times": ["r²SCAN ground state and Kubo–Greenwood sums in our DFT code (100 atoms): 155 s on 16 vCPUs (AMD EPYC)."]}